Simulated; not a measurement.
{"formula": "RbNp2S4", "space_group": "P2/m", "property": "relaxed structure and formation energy", "method": {"name": "r²SCAN+rVV10", "program": "dft", "known_error": "On compounds of Pa to Cm in our tests, with or without rVV10, it missed over 50 measured formation enthalpies by 0.07 to 0.08 eV per atom and 147 volumes by 2.2% on average."}, "notes": ["A learned potential took the relaxation's first steps, and DFT finished it. No distortion of lower symmetry was looked for, except any that an order of spins or orbitals brings, so the crystal may be unstable against one.", "The values with spin–orbit coupling rest on a further run, with no atom moved and the spins started along c. All the others leave it out. With Pa to Cm we haven't tested the coupling's effect on the formation energy against measurement, and it can differ much between functionals and between programs.", "The hull is built from a list of measured and predicted phases of these elements, in the same method. Most of those were relaxed by a learned potential and then loosely by DFT, which in a few left the potential's cell as it was.", "In our tests the cohesive energies of Th to Cm missed by up to 1 eV per atom.", "The states at the Fermi level are averaged over about 0.1 eV.", "A label such as Np1 counts that element's sites, in the structure's order.", "The formation energy is relative to bcc Rb, α-Np and orthorhombic S₈.", "Our list of phases has no other structure of this formula, so none was compared.", "A partly filled 5f shell has several states in r²SCAN, and a calculation can end in one that is up to 0.1 eV per atom above the lowest, with another gap and another ranking of the magnetic orders.", "The moments on neptunium are the spins alone, without the orbital moment, which opposes the spin and is usually as large or larger. The real moments on neptunium, and their order, may be quite different, or they may vanish.", "Neptunium has no stable isotope, so this crystal is radioactive.", "r²SCAN+rVV10 can give a metal moments that are too large, or that the real one lacks, and can choose the wrong order."], "caution": "Some of these results are doubtful; see the notes after them.", "values": {"formation_energy_eV_per_atom": -1.888, "energy_above_hull_meV_per_atom": 37, "cohesive_energy_eV_per_atom": 5.17, "band_gap_eV": 0.0, "states_at_fermi_level_per_eV_per_atom": 0.2, "unenhanced_sommerfeld_coefficient_mJ_per_K2_per_mol_of_atoms": 0.46, "density_g_per_cm3": 5.13, "volume_Å3_per_atom": 31.81, "magnetic_order": "ferromagnetic", "kind_of_order_is_decided_in_this_method": false, "net_moment_μB_per_formula_unit": 7.0, "formation_energy_with_spin_orbit_eV_per_atom": -1.86, "band_gap_with_spin_orbit_eV": 0.0, "states_at_fermi_level_with_spin_orbit_per_eV_per_atom": 0.22, "dimensions_of_bonding": 3, "is_polar": false, "nearest_neighbours_Å": {"Np–S": 2.71, "Rb–S": 3.36}, "neighbours": {"Rb": "6 S (4 at 3.36 and 2 at 3.37 Å)", "Np1": "6 S (2 at 2.71 and 4 at 2.73 Å) [NpS₆ octahedron, angles 83 to 97°]", "Np2": "6 S (2 at 2.78 and 4 at 2.79 Å) [NpS₆ octahedron, angles 84 to 96°]", "S1": "3 Np (2 at 2.73 and 1 at 2.78 Å) and 1 Rb at 3.37 Å", "S2": "3 Np (1 at 2.71 and 2 at 2.79 Å) and 2 Rb at 3.36 Å"}, "lowest_mixture_of_other_formulas": [{"formula": "Np3S5", "space_group": "Pnma", "share_of_atoms": 0.571, "formation_energy_eV_per_atom": -2.07, "structure_is_from": "the Materials Project"}, {"formula": "Rb2NpS3", "space_group": "C2/m", "share_of_atoms": 0.429, "formation_energy_eV_per_atom": -1.73, "structure_is_from": "Alexandria"}], "energy_above_that_mixture_meV_per_atom": 37}, "structure": {"cell": {"a": 7.02, "b": 4.086, "c": 8.112, "beta": 106.89}, "sites": [["Rb", "1a", 0, 0, 0], ["Np", "1f", 0, 0.5, 0.5], ["Np", "1g", 0.5, 0, 0.5], ["S", "2m", 0.2214, 0, 0.6831], ["S", "2n", 0.2636, 0.5, 0.313]], "relaxed_in": "r²SCAN+rVV10", "before_relaxation": {"source": "a calculated one from the Alexandria database", "space_group": "P2/m", "cell": {"a": 6.92, "b": 4.053, "c": 8.267, "beta": 106.5}, "sites": [["Rb", "1a", 0, 0, 0], ["Np", "1f", 0, 0.5, 0.5], ["Np", "1g", 0.5, 0, 0.5], ["S", "2m", 0.2244, 0, 0.6774], ["S", "2n", 0.2719, 0.5, 0.3183]]}}, "notes_on_the_results": {"notes": ["Through its 6 S, each Np shares edges with 6 Np. That count leaves out Rb.", "The relaxed crystal is itself among the listed phases, one from Alexandria.", "The magnetic order is undecided, since the lowest states are too close to rank with confidence.", "It has no gap, as the valence and conduction bands overlap, by at least 0.25 eV. r²SCAN puts the filled 5f levels of neptunium too high and the empty ones too low, which can close a gap, and then makes its magnetic order unreliable.", "With spin–orbit coupling it has no gap, as the valence and conduction bands, of both spins together, overlap by at least 0.27 eV. Without it there is none, as they overlap by at least 0.25 eV. The two overlaps come from different k-points, so a change in them needn't all be the coupling's."]}, "run_times": {"relaxation_and_ground_state": ["The learned potential PET-OMat, first guess at the structure, which DFT may not use (7 atoms): 7 s on 4 vCPUs (Intel Xeon).", "r²SCAN+rVV10 single point (7 atoms, 48 k-points, spin-polarised): 2.9 min on 4 vCPUs (Intel Xeon).", "r²SCAN+rVV10 single point, 16 runs (spin-polarised): from 40 s (7 atoms, 200 k-points, light settings) to 14 min (28 atoms, 60 k-points, light settings) on 16 vCPUs, summing to 70 min.", "r²SCAN+rVV10 single point (28 atoms, 72 k-points, spin-polarised, light settings): 17 min on 32 vCPUs (Intel Xeon).", "r²SCAN+rVV10 relaxation, with its SCF unconverged (7 atoms, 168 k-points, spin-polarised): 1.7 min on 16 vCPUs (Intel Xeon).", "r²SCAN+rVV10 relaxation (7 atoms, 168 k-points, spin-polarised, 6 steps): 11 min on 16 vCPUs (Intel Xeon).", "r²SCAN+rVV10 single point, with its SCF unconverged (28 atoms, 72 k-points, spin-polarised, light settings): 8.6 min on 16 vCPUs (Intel Xeon).", "r²SCAN+rVV10 single point with band energies, 3 runs (7 atoms, 384 k-points, spin-polarised): from 3.4 min (bands at 281 k-points) to 5.5 min (bands at 10 k-points) on 16 vCPUs, summing to 12 min.", "r²SCAN+rVV10 single point with density of states (7 atoms, 96 k-points, 768-point k-mesh for the density of states, spin-polarised): 75 s on 16 vCPUs (Intel Xeon).", "r²SCAN+rVV10+SOC single point with density of states (7 atoms, 96 k-points, 768-point k-mesh for the density of states): 4.8 min on 16 vCPUs (Intel Xeon).", "r²SCAN+rVV10+SOC single point with band energies (7 atoms, 96 k-points, bands at 21 k-points): 6.1 min on 16 vCPUs (Intel Xeon).", "Together these used 40 vCPU-hours."]}}